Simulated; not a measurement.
{"series": "The single Shockley stacking fault (4,2) on (0 0 0 1) in 6H-SiC, by normal strain", "what_changes": "the normal strain", "about": "These values are gathered from the members' own records, and the series may have further members that aren't given here. A pair of members is compared in the methods that have both. The methods disagree on it if two put it in opposite orders, each by more than any stated margin, and it's otherwise too close to tell if one is within that margin. Signs are counted likewise. A percentage is null where the mean size is within the margin. Agreement between methods doesn't show that they're right.", "quantities": [{"quantity": "the fault's energy, in mJ/m²", "methods_and_checks": [{"for": ["−3% of normal strain", "+3% of normal strain"], "about": "r²SCAN relaxed a member in the DFT code, with plane waves and PAW, and any other functional is a single point on that structure, scaled to its own volume but for HSE06 and TASK. The strain lies along the normal, with the plane's lattice held. Every functional's energy is at r²SCAN's constant normal stress, and counts the work done against that, which is most of the strain's effect, so their agreement on it says little. Against measured intrinsic, I2 and single Shockley faults in 20 semiconductors, the median error was 10% (6 mJ/m²) in r²SCAN, 11% in HSE06, 18% in PBEsol and 29% in LDA. r²SCAN missed by a factor of 1.7 to 4.6 in ZnO, where it was low, and in GaN, InN, BeO, ZnS and ZnSe, where it was high. Other stackings' energies weren't checked. The effect of strain or of carriers hasn't been checked against measurements."}, {"for": ["none"], "about": "r²SCAN relaxed a member in the DFT code, with plane waves and PAW, and any other functional is a single point on that structure, scaled to its own volume but for HSE06 and TASK. Against measured intrinsic, I2 and single Shockley faults in 20 semiconductors, the median error was 10% (6 mJ/m²) in r²SCAN, 11% in HSE06, 18% in PBEsol and 29% in LDA. r²SCAN missed by a factor of 1.7 to 4.6 in ZnO, where it was low, and in GaN, InN, BeO, ZnS and ZnSe, where it was high. Other stackings' energies weren't checked."}], "members": [{"member": "−3% of normal strain", "r2SCAN": 2.5, "HSE06": 2.2, "PBEsol": 3.2, "LDA": 3.2}, {"member": "none", "r2SCAN": 2.3, "HSE06": 2.0, "PBEsol": 3.0, "LDA": 3.0}, {"member": "+3% of normal strain", "r2SCAN": 2.1, "HSE06": 1.9, "PBEsol": 2.8, "LDA": 2.8}], "agreement": {"margin": 2.0, "all methods": {"on_each_member's_sign": {"agree": 1, "disagree": 0, "too_close_to_tell": 2}, "on_each_pair's_order": {"agree": 0, "disagree": 0, "too_close_to_tell": 3}}, "HSE06 against r2SCAN": {"on_each_member's_sign": {"agree": 1, "disagree": 0, "too_close_to_tell": 2}, "on_each_pair's_order": {"agree": 0, "disagree": 0, "too_close_to_tell": 3}, "mean_difference": -0.267, "mean_absolute_difference_as_percent_of_the_mean_size": 11.6, "mean_absolute_difference_in_changes_between_members_as_percent_of_their_mean_size": null}, "PBEsol against r2SCAN": {"on_each_member's_sign": {"agree": 3, "disagree": 0}, "on_each_pair's_order": {"agree": 0, "disagree": 0, "too_close_to_tell": 3}, "mean_difference": 0.7, "mean_absolute_difference_as_percent_of_the_mean_size": 30.4, "mean_absolute_difference_in_changes_between_members_as_percent_of_their_mean_size": null}, "LDA against r2SCAN": {"on_each_member's_sign": {"agree": 3, "disagree": 0}, "on_each_pair's_order": {"agree": 0, "disagree": 0, "too_close_to_tell": 3}, "mean_difference": 0.7, "mean_absolute_difference_as_percent_of_the_mean_size": 30.4, "mean_absolute_difference_in_changes_between_members_as_percent_of_their_mean_size": null}}}, {"quantity": "the narrowing of the gap in the repeated cell, in eV", "methods_and_checks": [{"for": ["−3% of normal strain", "+3% of normal strain"], "about": "Repeating the fault confines an edge that it doesn't bind, which lessens a narrowing or makes it negative. A lone fault has no such part. r²SCAN relaxed a member in the DFT code, with plane waves and PAW, and any other functional is a single point on that structure, scaled to its own volume but for HSE06 and TASK. Against 12 measured falls of an exciton's energy at stacking faults, HSE06's narrowing had a median error of 23% (0.03 eV). It was within 15% for six of seven faults in 4H-SiC and 78% too large for the (4,1) fault, and 31 to 52% too small in GaN, ZnO and GaAs. Other boundaries' levels weren't checked. Cells half as long again moved five narrowings by 0.02 eV (14%) on average, and more than doubled 3C-SiC's, which is polar. The effect of strain or of carriers hasn't been checked against measurements."}, {"for": ["none"], "about": "Repeating the fault confines an edge that it doesn't bind, which lessens a narrowing or makes it negative. A lone fault has no such part. r²SCAN relaxed a member in the DFT code, with plane waves and PAW, and any other functional is a single point on that structure, scaled to its own volume but for HSE06 and TASK. Against 12 measured falls of an exciton's energy at stacking faults, HSE06's narrowing had a median error of 23% (0.03 eV). It was within 15% for six of seven faults in 4H-SiC and 78% too large for the (4,1) fault, and 31 to 52% too small in GaN, ZnO and GaAs. Other boundaries' levels weren't checked. Cells half as long again moved five narrowings by 0.02 eV (14%) on average, and more than doubled 3C-SiC's, which is polar."}], "members": [{"member": "−3% of normal strain", "HSE06": 0.24, "r2SCAN": 0.235, "TASK": 0.245}, {"member": "none", "HSE06": 0.199, "r2SCAN": 0.194, "TASK": 0.204}, {"member": "+3% of normal strain", "HSE06": 0.17, "r2SCAN": 0.165, "TASK": 0.174}], "agreement": {"margin": 0.01, "all methods": {"on_each_member's_sign": {"agree": 3, "disagree": 0}, "on_each_pair's_order": {"agree": 3, "disagree": 0}}, "r2SCAN against HSE06": {"on_each_member's_sign": {"agree": 3, "disagree": 0}, "on_each_pair's_order": {"agree": 3, "disagree": 0}, "mean_difference": -0.005, "mean_absolute_difference_as_percent_of_the_mean_size": 2.5, "mean_absolute_difference_in_changes_between_members_as_percent_of_their_mean_size": 0.0}, "TASK against HSE06": {"on_each_member's_sign": {"agree": 3, "disagree": 0}, "on_each_pair's_order": {"agree": 3, "disagree": 0}, "mean_difference": 0.00467, "mean_absolute_difference_as_percent_of_the_mean_size": 2.3, "mean_absolute_difference_in_changes_between_members_as_percent_of_their_mean_size": 1.4}}}]}